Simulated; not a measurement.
{"material": "amorphous Ni₅₃Ir₂₉N₁₃Si₅", "nominal_atomic_percent": {"Ir": 29.0, "N": 13.0, "Ni": 53.0, "Si": 5.0}, "how_its_cells_were_made": "The learned potential PET-MAD-S 1.6 cooled 6 melts of about 100 atoms (starting temperature 3100 to 3300 K) at 67 to 72 K/ps, with its pressure corrected to DFT's, to 45% of their starting temperature, and then to 300 K in a few ps. VASP, in r²SCAN at one k-point, without spin, then relaxed each glass's atoms and volume at 0 K. Springs keep nitrogen atoms from pairing while a cell is hot, so a real melt might lose that nitrogen as gas. So fast a quench leaves more disorder than a real glass has, and the composition may really crystallise or unmix. A quench can leave far fewer Si–N bonds than a sputtered film has.", "cells": 6, "density": {"method": "The volume that VASP's r²SCAN gave after the learned potential's quench.", "known_error": "Against 31 measured amorphous metals it was 3% high on average, and its root-mean-square error in a change was 9%.", "g_per_cm3": 12.7}, "resistivity": {"method": "Calculated by the Kubo–Greenwood formula, in r²SCAN without spin, by our plane-wave PAW DFT code, at 500 eV on a shifted 3×3×3 mesh. The formula's delta function is broadened to a half-width of 0.1 eV at 1/e of its height. The cells' conductivities are averaged over the axes and then over the cells. The structure is VASP's relaxed one, with no thermal motion, so the temperature enters only by the Fermi function. Spin–orbit coupling, localisation beyond the cell, and a real sample's impurities, voids and surfaces are left out.", "known_error": "It narrowly missed our bar on 93 measured amorphous metals with under 40% of Mn, Fe and Co. It was about 10% low on average, and the root-mean-square error of the logarithm was 26% (32% among films), against 53% for one constant. By a split made afterwards, the 71 that are based on transition metals give 21% against 28%, with 83% of clearly different pairs in the right order, where our bar is 85%. All ten that measure over 300 µΩ cm came out at 0.4 to 0.7 of that. Only one of the 93 held nitrogen, and none was a boride or phosphide of an early transition metal.", "numerical_tests": "In tests on other cells, a 4×4×4 mesh moved seven resistivities by −2 to +7%. In PBEsol, 200 atoms moved three glasses' by about 1%, and raised a better conductor's by 19%. Our own sum on VASP's matrix elements agreed within 3% in three cells, in r²SCAN and PBEsol.", "at_300_k_microohm_cm": 127.0, "its_standard_error_over_the_cells": 2.0, "by_cell_microohm_cm": {"1": 124.0, "2": 126.0, "3": 122.0, "4": 134.0, "5": 129.0, "6": 130.0}, "at_other_broadenings_microohm_cm": {"0.05 eV": 129.0, "0.2 eV": 126.0, "0.4 eV": 122.0}, "notes_on_the_results": {"cautions": ["Among the checked alloys that were calculated at 100 to 200 µΩ cm, one constant did as well as this method (22%), so a small difference from another such alloy may not be real."]}}, "thermal_conductivity": {"method": "The electrons' part is from the same Kubo–Greenwood sums, in r²SCAN without spin, by our plane-wave PAW DFT code. The vibrations' part is by the harmonic theory of Allen and Feldman, in r²SCAN without spin, by our plane-wave PAW DFT code. That relaxed the atoms of cells 1 and 2 again, and found the force constants by perturbation theory, at 500 eV and Γ with the levels smeared by 0.2 eV. They were interpolated to 4×4×4 wavevectors, and the theory's delta function was given a standard deviation of 0.59 to 0.6 meV. The structure is frozen at every temperature. Anharmonicity and the long free paths of sound waves are left out.", "known_error": "It failed our check on 17 totals from laboratories, with a root-mean-square error of the logarithm of 44%, against 42% for a guess from one resistivity for all. Without one paper's three Fe–Sn films, whose values are indirect, those are 27 and 39%. By a split made afterwards, the seven non-magnetic ones, all bulk glasses of Zr or Pd, give 9 and 15%, but are too few to judge by. The electrons' part has the resistivity's error. In five non-magnetic glasses the vibrations' part was 0.4 to 0.8 of what the measured total leaves after the Wiedemann–Franz law. Only room temperature was compared.", "cautions": ["Some of these results are doubtful; see the notes after them."], "total_at_300_k_w_per_m_k": 6.3, "electrons_part_at_300_k_w_per_m_k": 5.78, "their_lorenz_number_v2_per_k2": 2.45e-08, "vibrations_part_at_300_k_w_per_m_k": 0.53, "total_by_temperature_w_per_m_k": {"100 K": 2.33, "150 K": 3.36, "200 K": 4.36, "250 K": 5.33, "300 K": 6.3, "400 K": 8.24, "500 K": 10.2, "600 K": 12.1}, "notes_on_the_results": {"cautions": ["In cell 1, some interpolated modes away from Γ are imaginary, and are left out."]}}, "thermopower": {"method": "The same Kubo–Greenwood sums, in r²SCAN without spin, by our plane-wave PAW DFT code.", "known_error": "It isn't converged in the mesh or the broadening, and halving or doubling that flipped its sign in about a third of 270 alloys. In three papers' nine glasses, eight of them based on Ca or Ga, its sign was right, and its root-mean-square error was 4 µV/K, against 6 for guessing zero. It didn't follow their changes with composition.", "at_300_k_microvolt_per_k": 1.6, "its_standard_error_over_the_cells": 0.5, "at_other_broadenings_microvolt_per_k": {"0.05 eV": -0.2, "0.2 eV": 1.8}}, "density_of_states": {"method": "Our sums over the same levels, in r²SCAN without spin, by our plane-wave PAW DFT code, each broadened by exp(−x²/s²) with s = 0.15 eV, and counting both spins.", "known_error": "It wasn't checked against measurements. A measured Sommerfeld coefficient is larger than the bare one, by the electrons' coupling to vibrations and spins.", "at_the_fermi_level_per_ev_and_atom": 0.97, "bare_sommerfeld_coefficient_mj_per_k2_and_mole_of_atoms": 2.3, "by_depth_below_the_fermi_level_per_ev_and_atom": {"0.5 eV": 1.42, "1 eV": 1.78, "1.5 eV": 1.79, "2 eV": 1.61, "2.5 eV": 1.5, "3 eV": 1.4, "3.5 eV": 1.11, "4 eV": 0.94, "4.5 eV": 0.83, "5 eV": 0.72, "5.5 eV": 0.62, "6 eV": 0.53, "6.5 eV": 0.47, "7 eV": 0.44, "7.5 eV": 0.46, "8 eV": 0.39}}, "thermodynamics": {"method": "Our harmonic sums over the modes of cells 1 and 2, in r²SCAN without spin, by our plane-wave PAW DFT code, at constant volume and with no part for electrons or spins.", "known_error": "They weren't checked against measurements. They leave out anharmonicity, expansion, the glass transition and the configurational entropy.", "heat_capacity_j_per_g_k": {"100 K": 0.151, "150 K": 0.195, "200 K": 0.22, "250 K": 0.236, "300 K": 0.246, "400 K": 0.258, "500 K": 0.264, "600 K": 0.267}, "vibrational_entropy_at_300_k_j_per_k_and_mole_of_atoms": 30.5, "zero_point_energy_mev_per_atom": 41.1}, "run_times": ["r²SCAN ground state and Kubo–Greenwood sums in our DFT code, 6 runs (100 atoms): 179 to 209 s each on 16 vCPUs (AMD EPYC).", "r²SCAN relaxation, perturbation theory and Allen–Feldman sums in our DFT code, 2 runs (100 atoms): 721 to 753 s each on 16 vCPUs (AMD EPYC)."]}